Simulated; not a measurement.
{"formula": "Cs3Fe2Cl9", "space_group": "P-3m1", "property": "infrared spectrum", "method": {"name": "r²SCAN+U+rVV10 (U = 2.5 eV on Fe), from the harmonic vibrations at Γ and the Born charges, with those charges from Berry phases, and with the electronic permittivity in HSE06", "program": "dft", "known_error": "In our tests of r²SCAN on 200 measured infrared and Raman lines of 41 crystals, half of the frequencies were within 1.6% and nine in ten within 7%, soft ones worst, but no intensity was compared with a measurement; none of those tests was on a magnet."}, "notes": ["In our tests HSE06's electronic permittivity was 5% below the measured one in MnO, and 7 to 25% below PBEsol+U's in four oxides.", "By symmetry, the optical modes are 4A1g + 5Eg, seen in Raman spectra alone; 6A2u + 8Eu, seen in infrared spectra alone; and 2A1u + A2g, seen in neither.", "Only a few kinds of bond are examined in naming a mode's motion, so it may also stretch others.", "The lines are at their harmonic, transverse frequencies, and a negative one is imaginary. Stability away from Γ wasn't calculated. Intensities are areas, averaged over directions and for a mole of the formula as it's written. A relative one has the largest as 100, and is null where symmetry forbids the line. Brackets give the direction of the field that is absorbed. Only the main shares of the kinetic energy are given.", "The remaining notes are on the crystal's structure and ground state.", "A real form can lie above another if it is made at high pressure or temperature. DFT can also misrank two forms, as r²SCAN puts rutile above anatase, and hcp Co above bcc.", "In our tests on five chlorides and bromides, the gap in r²SCAN with a U was up to 1.5 eV too narrow.", "r²SCAN+U+rVV10 can choose the wrong magnetic order, or give one to a crystal that really has none."], "caution": "Some of these results are doubtful; see the notes after them.", "values": {"infrared_active_lines": 14, "strongest_line_cm-1": null, "as_calculated_for_the_unstable_structure": {"strongest_line_cm-1": 298, "its_intensity_km_per_mol": 888, "total_intensity_km_per_mol": 2700, "highest_polar_longitudinal_frequency_cm-1": 331, "lines": [{"frequency_cm-1": -74, "symmetry": "Eu (⊥ c)", "relative_intensity": 89, "raman_active": false, "kinetic_energy": "Cl 72%, Fe 28%", "motion": "stretches Fe–Cl"}, {"frequency_cm-1": 50, "symmetry": "Eg", "relative_intensity": null, "raman_active": true, "kinetic_energy": "Cs 80%"}, {"frequency_cm-1": 59, "symmetry": "A1g", "relative_intensity": null, "raman_active": true, "kinetic_energy": "Cs 96%"}, {"frequency_cm-1": 59, "symmetry": "Eu (⊥ c)", "relative_intensity": 0, "raman_active": false, "kinetic_energy": "Cs 84%"}, {"frequency_cm-1": 63, "symmetry": "A2u (∥ c)", "relative_intensity": 3, "raman_active": false, "kinetic_energy": "Cs 97%"}, {"frequency_cm-1": 80, "symmetry": "Eu (⊥ c)", "relative_intensity": 4, "raman_active": false, "kinetic_energy": "Cl 58%, Cs 33%"}, {"frequency_cm-1": 81, "symmetry": "A2u (∥ c)", "relative_intensity": 5, "raman_active": false, "kinetic_energy": "Cs 51%, Cl 29%, Fe 20%"}, {"frequency_cm-1": 87, "symmetry": "A1u", "relative_intensity": null, "raman_active": false, "kinetic_energy": "Cl 100%"}, {"frequency_cm-1": 90, "symmetry": "Eu (⊥ c)", "relative_intensity": 20, "raman_active": false, "kinetic_energy": "Cl 66%, Cs 29%"}, {"frequency_cm-1": 91, "symmetry": "Eg", "relative_intensity": null, "raman_active": true, "kinetic_energy": "Cl 63%, Fe 20%, Cs 16%"}, {"frequency_cm-1": 104, "symmetry": "A2g", "relative_intensity": null, "raman_active": false, "kinetic_energy": "Cl 100%"}, {"frequency_cm-1": 125, "symmetry": "A1g", "relative_intensity": null, "raman_active": true, "kinetic_energy": "Cl 60%, Fe 36%"}, {"frequency_cm-1": 128, "symmetry": "Eu (⊥ c)", "relative_intensity": 8, "raman_active": false, "kinetic_energy": "Cl 98%"}, {"frequency_cm-1": 130, "symmetry": "A1u", "relative_intensity": null, "raman_active": false, "kinetic_energy": "Cl 100%"}, {"frequency_cm-1": 134, "symmetry": "Eg", "relative_intensity": null, "raman_active": true, "kinetic_energy": "Cl 81%, Fe 17%"}, {"frequency_cm-1": 156, "symmetry": "A2u (∥ c)", "relative_intensity": 6, "raman_active": false, "kinetic_energy": "Cl 86%"}, {"frequency_cm-1": 168, "symmetry": "Eg", "relative_intensity": null, "raman_active": true, "kinetic_energy": "Cl 85%"}, {"frequency_cm-1": 170, "symmetry": "A2u (∥ c)", "relative_intensity": 25, "raman_active": false, "kinetic_energy": "Cl 68%, Fe 29%"}, {"frequency_cm-1": 170, "symmetry": "Eu (⊥ c)", "relative_intensity": 0, "raman_active": false, "kinetic_energy": "Cl 97%"}, {"frequency_cm-1": 188, "symmetry": "Eu (⊥ c)", "relative_intensity": 1, "raman_active": false, "kinetic_energy": "Cl 90%"}, {"frequency_cm-1": 188, "symmetry": "A1g", "relative_intensity": null, "raman_active": true, "kinetic_energy": "Cl 65%, Fe 35%"}, {"frequency_cm-1": 224, "symmetry": "A2u (∥ c)", "relative_intensity": 26, "raman_active": false, "kinetic_energy": "Cl 91%", "motion": "stretches Fe–Cl"}, {"frequency_cm-1": 298, "symmetry": "Eu (⊥ c)", "relative_intensity": 100, "raman_active": false, "kinetic_energy": "Cl 66%, Fe 34%", "motion": "stretches Fe–Cl"}, {"frequency_cm-1": 300, "symmetry": "Eg", "relative_intensity": null, "raman_active": true, "kinetic_energy": "Cl 55%, Fe 45%", "motion": "stretches Fe–Cl"}, {"frequency_cm-1": 315, "symmetry": "A2u (∥ c)", "relative_intensity": 18, "raman_active": false, "kinetic_energy": "Cl 87%", "motion": "stretches Fe–Cl"}, {"frequency_cm-1": 334, "symmetry": "A1g", "relative_intensity": null, "raman_active": true, "kinetic_energy": "Cl 73%, Fe 27%", "motion": "stretches Fe–Cl"}]}}, "structure": {"cell": {"a": 7.1, "c": 8.819}, "sites": [["Cs", "1a", 0, 0, 0], ["Cs", "2d", "1/3", "2/3", 0.3394], ["Fe", "2d", "1/3", "2/3", 0.8194], ["Cl", "3e", 0.5, 0, 0], ["Cl", "6i", 0.1747, 0.8253, 0.684]], "relaxed_in": "r²SCAN+U+rVV10 (U = 2.5 eV on Fe)", "starting_structure": "a calculated one from the Materials Project"}, "ground_state": {"method": "r²SCAN+U+rVV10", "program": "dft", "energy_above_hull_meV_per_atom": 29, "magnetic_order": "antiferromagnetic"}, "notes_on_the_results": {"notes": ["The second strongest line, at 74i cm⁻¹, is 89% as strong as the strongest, so a small error could make them change places. No line or strength counts as a value, since the structure is unstable.", "The Born charges, as means over directions and each element's atoms, are 1.33 for Cs, 3.34 for Fe and −1.18 for Cl. A line's dipole needn't follow from the mean Born charges, since their principal values run from 0.96 to 1.49 for Cs and from −2.86 to −0.68 for Cl.", "An imaginary frequency means that in r²SCAN+U+rVV10 the crystal would distort along that vibration. Moving the atoms along the vibration at 74i cm⁻¹ would lower the space group to Cm or C2, or further, depending on how its components are combined.", "The remaining notes are on the crystal's structure and ground state.", "The crystal lies 29 meV per atom above another structure of this formula, a measured one (COD 4031468) in space group P6_3/mmc."]}, "run_times": {"this_property": ["r²SCAN+U+rVV10 finite-difference Γ-point phonons with their ground state (14 atoms, 36 k-points, spin-polarised): 97 s on 16 vCPUs (AMD EPYC).", "r²SCAN+U+rVV10 single point with Berry-phase polarisation (14 atoms, 4×4×4 k-mesh, spin-polarised): 17 s on 4 vCPUs (AMD EPYC).", "r²SCAN+U+rVV10 single point with Berry-phase polarisation, 11 runs (14 atoms, 4×4×4 k-mesh, spin-polarised): 9 to 29 s each on 16 vCPUs, summing to 2.7 min.", "HSE06 single point (14 atoms, 18 k-points, spin-polarised): 39 s on 16 vCPUs (Intel Xeon).", "HSE06 DFPT permittivity and Born charges with their ground state (14 atoms, 18 k-points, further k-points of its own for the field's response, spin-polarised): 2.5 min on 32 vCPUs (AMD EPYC).", "Together these used 2.7 vCPU-hours."]}}